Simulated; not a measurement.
{"formula": "Pd4Cu3Sn", "space_group": "P4/mmm", "property": "electric field gradients and quadrupole couplings", "method": {"name": "r²SCAN", "program": "our DFT code", "known_error": "In our tests on 74 crystals, 83 quadrupole couplings of various elements lay typically 10% from the measured ones, and within 25% four times in five, though small ones can be far off."}, "notes": ["The gradients are for atoms at rest. Vzz is the tensor's principal value of largest size. A coupling is the size of eQVzz/h, for the isotope's tabulated quadrupole moment Q (Stone, IAEA, INDC(NDS)-0833, 2021). A site's number counts its element's sites in the structure's order.", "Spin–orbit coupling is left out, which can move the gradients at and beside Sn. In our tests it moved some heavy elements' by next to nothing, and Bi's in Bi₂Se₃ by over half.", "The gradient at Pd is what is left of large parts that cancel. In our repeats of gradients over 0.3 × 10²¹ V/m² that passed our other checks, our DFT code's and VASP's sizes differed by over a quarter at 3 of 36 sites of Pd and 12 of 55 of Pt."], "caution": "Some of these results are doubtful; see the notes after them.", "values": {"sites": {"Pd": {"Vzz_1e21_V_per_m2": 3.17, "asymmetry": 0.62, "isotope": "105Pd", "quadrupole_coupling_size_MHz": 50.6, "highest_NQR_line_MHz": 14.3}, "Cu1": {"Vzz_1e21_V_per_m2": 0.22, "asymmetry": 0.0, "Vzz_axis": "along c", "isotope": "63Cu", "quadrupole_coupling_size_MHz": 1.17, "highest_NQR_line_MHz": 0.586}, "Cu2": {"Vzz_1e21_V_per_m2": -0.88, "asymmetry": 0.0, "Vzz_axis": "along c (towards a neighbouring Cu)", "isotope": "63Cu", "quadrupole_coupling_size_MHz": 4.71, "highest_NQR_line_MHz": 2.35}, "Cu3": {"Vzz_1e21_V_per_m2": 1.88, "asymmetry": 0.0, "Vzz_axis": "along c", "isotope": "63Cu", "quadrupole_coupling_size_MHz": 10.0, "highest_NQR_line_MHz": 5.01}, "Sn": {"Vzz_1e21_V_per_m2": 2.37, "asymmetry": 0.0}}}, "structure": {"cell": {"a": 4.404, "c": 5.882}, "sites": [["Pd", "4i", 0, 0.5, 0.242], ["Cu", "1a", 0, 0, 0], ["Cu", "1b", 0, 0, 0.5], ["Cu", "1c", 0.5, 0.5, 0], ["Sn", "1d", 0.5, 0.5, 0.5]], "relaxed_in": "r²SCAN", "starting_structure": "a calculated one from the Alexandria database"}, "ground_state": {"method": "r²SCAN", "program": "our DFT code", "energy_above_hull_meV_per_atom": 15, "magnetic_order": "none"}, "notes_on_the_results": {"notes": ["By Löwdin's projections, Cu1's d orbitals hold 9.80 electrons, and dxy + dx²−y² − (dxz + dyz)/2 − dz² is 0.00, with z along the axis of Vzz; Cu2's d orbitals hold 9.80 electrons, and dxy + dx²−y² − (dxz + dyz)/2 − dz² is −0.02, with z along the axis of Vzz; Cu3's d orbitals hold 9.79 electrons, and dxy + dx²−y² − (dxz + dyz)/2 − dz² is +0.03, with z along the axis of Vzz. These counts move charge from anions to cations, so they compare only between sites with like neighbours, and to about 0.03 electron. A positive imbalance makes Vzz more positive, but uneven p orbitals, which aren't counted, often outweigh it.", "At Pd and Sn, a coarser mesh of k-points may change the gradient by up to a quarter, or by 0.04 × 10²¹ V/m² where it is small.", "The remaining notes are on the crystal's structure and ground state.", "The crystal's relaxation began in space group Pmma with 16 atoms in the primitive cell, and ended within 0.03 Å of the higher symmetry of space group P4/mmm."]}, "run_times": {"this_property": ["Our DFT code, r²SCAN single point with electric field gradients (8 atoms, 3,380 k-points): 28 s on 16 vCPUs (Intel Xeon).", "Our DFT code, r²SCAN single point with electric field gradients (8 atoms, 1,600 k-points): 30 s on 4 vCPUs (AMD EPYC).", "Our DFT code, r²SCAN single point (8 atoms, 768 k-points): 25 s on 4 vCPUs (AMD EPYC).", "Together these used 11 vCPU-minutes."]}}